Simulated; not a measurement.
{"formula": "C6H7O3F", "space_group": "P1", "property": "electric field gradients and quadrupole couplings", "method": {"name": "r²SCAN+rVV10", "program": "dft", "known_error": "In our tests on 74 crystals, 83 quadrupole couplings of various elements lay typically 10% from the measured ones, and within 25% four times in five, though small ones can be far off."}, "notes": ["The gradients are for atoms at rest. Vzz is the tensor's principal value of largest size. A coupling is the size of eQVzz/h, for the isotope's tabulated quadrupole moment Q (Stone, IAEA, INDC(NDS)-0833, 2021). A site's number counts its element's sites in the structure's order.", "Our tests had no ²H. Where water or a CH₃, NH₃ or NH₄ group turns, a measured coupling is an average, and can be far smaller.", "The remaining notes are on the crystal's structure and ground state.", "In a crystal of molecules, the gap in r²SCAN+rVV10 was typically 35 to 45% narrower than by G₀W₀ in our tests."], "caution": "Some of these results are doubtful; see the notes after them.", "structure": {"cell": {"a": 5.076, "b": 5.162, "c": 5.999, "alpha": 68.4, "beta": 67.31, "gamma": 80.18}, "sites": [["C", "1a", 0, 0, 0], ["C", "1a", 0.0142, 0.7435, 0.4496], ["C", "1a", 0.2615, 0.1409, 0.7739], ["C", "1a", 0.3267, 0.753, 0.2686], ["C", "1a", 0.3555, 0.7049, 0.0188], ["C", "1a", 0.9917, 0.0282, 0.2497], ["H", "1a", 0.2393, 0.1719, 0.5919], ["H", "1a", 0.3109, 0.3346, 0.7804], ["H", "1a", 0.4682, 0.5106, -0.0005], ["H", "1a", 0.4998, 0.6604, 0.3406], ["H", "1a", 0.7993, 0.056, 0.9653], ["H", "1a", 0.8514, 0.1949, 0.3066], ["H", "1a", 0.9987, 0.7697, 0.626], ["O", "1a", 0.0769, 0.7118, 0.0155], ["O", "1a", 0.2899, 0.0542, 0.2198], ["O", "1a", 0.4895, 0.9345, 0.8027], ["F", "1a", 0.8423, 0.5253, 0.5167]], "relaxed_in": "r²SCAN+rVV10", "starting_structure": "a measured one from the Crystallography Open Database"}, "values": {"sites": {"C1": {"Vzz_1e21_V_per_m2": 3.89, "asymmetry": 0.42}, "C2": {"Vzz_1e21_V_per_m2": 5.2, "asymmetry": 0.33}, "C3": {"Vzz_1e21_V_per_m2": 4.26, "asymmetry": 0.28}, "C4": {"Vzz_1e21_V_per_m2": 3.96, "asymmetry": 0.28}, "C5": {"Vzz_1e21_V_per_m2": -3.62, "asymmetry": 0.88}, "C6": {"Vzz_1e21_V_per_m2": 4.1, "asymmetry": 0.31}, "H1": {"Vzz_1e21_V_per_m2": 2.63, "asymmetry": 0.04, "isotope": "2H", "quadrupole_coupling_size_MHz": 0.182, "highest_NQR_line_MHz": 0.138}, "H2": {"Vzz_1e21_V_per_m2": 2.75, "asymmetry": 0.05, "isotope": "2H", "quadrupole_coupling_size_MHz": 0.19, "highest_NQR_line_MHz": 0.145}, "H3": {"Vzz_1e21_V_per_m2": 2.65, "asymmetry": 0.02, "isotope": "2H", "quadrupole_coupling_size_MHz": 0.183, "highest_NQR_line_MHz": 0.139}, "H4": {"Vzz_1e21_V_per_m2": 2.66, "asymmetry": 0.06, "isotope": "2H", "quadrupole_coupling_size_MHz": 0.184, "highest_NQR_line_MHz": 0.141}, "H5": {"Vzz_1e21_V_per_m2": 2.64, "asymmetry": 0.05, "isotope": "2H", "quadrupole_coupling_size_MHz": 0.182, "highest_NQR_line_MHz": 0.139}, "H6": {"Vzz_1e21_V_per_m2": 2.73, "asymmetry": 0.05, "isotope": "2H", "quadrupole_coupling_size_MHz": 0.189, "highest_NQR_line_MHz": 0.144}, "H7": {"Vzz_1e21_V_per_m2": 2.67, "asymmetry": 0.12, "isotope": "2H", "quadrupole_coupling_size_MHz": 0.184, "highest_NQR_line_MHz": 0.144}, "O1": {"Vzz_1e21_V_per_m2": -19.5, "asymmetry": 0.66, "Vzz_axis": "at 88° to its shortest bond (to C)", "isotope": "17O", "quadrupole_coupling_size_MHz": 12.1, "highest_NQR_line_MHz": 3.38}, "O2": {"Vzz_1e21_V_per_m2": -20.2, "asymmetry": 0.44, "Vzz_axis": "at 89° to its shortest bond (to C)", "isotope": "17O", "quadrupole_coupling_size_MHz": 12.5, "highest_NQR_line_MHz": 3.63}, "O3": {"Vzz_1e21_V_per_m2": -19.6, "asymmetry": 0.87, "Vzz_axis": "at 89° to its shortest bond (to C)", "isotope": "17O", "quadrupole_coupling_size_MHz": 12.1, "highest_NQR_line_MHz": 3.28}, "F": {"Vzz_1e21_V_per_m2": 27.4, "asymmetry": 0.11}}}, "ground_state": {"method": "r²SCAN+rVV10", "program": "dft", "energy_above_hull_meV_per_atom": 404, "magnetic_order": "none"}, "notes_on_the_results": {"notes": ["By Löwdin's projections, O1's p orbital along the axis of Vzz holds 1.88 electrons, and the two across it 1.42 each on average; O2's p orbital along the axis of Vzz holds 1.88 electrons, and the two across it 1.40 each on average; O3's p orbital along the axis of Vzz holds 1.89 electrons, and the two across it 1.42 each on average. These counts move charge from anions to cations, so they compare only between sites with like neighbours, and to about 0.03 electron. In our tests such counts followed large changes of a gradient, but not always those of about 10%.", "Where the asymmetry is near 1, Vzz's sign and axis say little.", "The remaining notes are on the crystal's structure and ground state.", "Its volume ends 6% smaller than in the measured structure from which it began. The calculation leaves out thermal and zero-point expansion.", "Another structure of this formula, a measured one (COD 7152128) in space group P2_12_12_1, made of separate C₆H₇O₃F molecules whose atoms are bonded differently, lies 29 meV per atom below the crystal."]}, "run_times": {"this_property": ["r²SCAN+rVV10 single point with electric field gradients (17 atoms, 294 k-points): 6 s on 16 vCPUs (AMD EPYC).", "r²SCAN+rVV10 single point (17 atoms, 294 k-points): 9 s on 16 vCPUs (AMD EPYC).", "Together these used 4.0 vCPU-minutes."]}}